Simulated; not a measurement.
{"formula": "Mn2FeF8", "space_group": "I-42m", "property": "orbital make-up of the electronic states", "method": {"name": "r²SCAN+U (U = 1.7 eV on Mn and 2.5 eV on Fe), with Löwdin's projections of the states", "program": "our DFT code", "known_error": "In our tests on eleven compounds of Cr to Ni, VASP's U, which acts on other orbitals than our DFT code's, gave the d states 1 to 9 points more of the valence edge, in one made the lowest empty state another band's, and moved the d states' centre up by up to 0.4 eV and the anion's p down by up to 0.6 in the five where those were compared, while another choice of orbitals often changes a share by 10 to 60% of itself."}, "notes": ["Our DFT code projects the states on free atoms' orbitals, made orthogonal by Löwdin's method, and our own script averages over energy, so counts and shares are approximate.", "A shell's centre is the mean energy of the middle 80% of its filled states, over all its element's atoms, and its marks are the means around their 10% and 90% points. Its count includes its share of the bonds, so a formally empty shell has one too.", "What a shell has below the lowest energy that is counted, as in the 2s bands of N, O and F, is left out, so its count can be short.", "Energies are from the Fermi level, and states are counted down to −12 eV. A shell may have gaps between its marks, so its centre is a mean and needn't be a level. Weight in a distant band can pull a mark far out, and the centre too.", "The U lowers the filled states of the shell that it acts on and raises the empty ones, so these figures depend on its size.", "Densities of states are of both spins, and are converged to about 5%, except beside narrow peaks and in dips. Those at the Fermi level are averaged over about 0.1 eV, so beside a steep edge they take in its tail.", "The rest of the states lies in shells that aren't named, such as most elements' outer s, or in no orbital, as between the atoms. Most metals' empty p shells aren't projected on, so their neighbours' counts and shares take in part of that weight.", "The remaining notes are on the crystal's structure and ground state.", "r²SCAN+U can choose the wrong magnetic order, or give one to a crystal that really has none."], "caution": "The crystal's structure or ground state is in some doubt; see the notes after the results.", "values": {"filled_shells": {"Mn 3d": {"electrons_per_atom": 4.9, "centre_eV": -3.38, "lower_mark_eV": -6.4, "upper_mark_eV": -1.0}, "Fe 3d": {"electrons_per_atom": 5.6, "centre_eV": -7.17, "lower_mark_eV": -8.4, "upper_mark_eV": -3.4}, "F 2p": {"electrons_per_atom": 5.7, "centre_eV": -4.62, "lower_mark_eV": -6.7, "upper_mark_eV": -2.9}}, "states_at_the_fermi_level_per_eV_per_atom": 0.15, "mean_states_per_eV_per_atom_in_ranges_from_the_fermi_level": {"−1.5 to 0 eV": 0.18, "−0.3 to 0 eV": 0.19, "0 to 0.3 eV": 0.14, "0 to 1.5 eV": 0.1}, "shares_at_the_fermi_level_percent": {"Mn 3d": 63, "F 2p": 29, "Fe 3d": 4, "the rest": 4}, "states_at_the_fermi_level_per_eV_per_atom_of_its_element": {"Mn 3d": 0.51, "Fe 3d": 0.064, "F 2p": 0.06}}, "structure": {"cell": {"a": 4.714, "c": 11.125}, "sites": [["Mn", "4e", 0, 0, 0.3243], ["Fe", "2a", 0, 0, 0], ["F", "8i", 0.2086, 0.2086, 0.185], ["F", "8i", 0.2372, 0.2372, 0.4385]], "relaxed_in": "r²SCAN+U (U = 1.7 eV on Mn and 2.5 eV on Fe)", "starting_structure": "a calculated one from the Open Quantum Materials Database"}, "ground_state": {"method": "r²SCAN+U", "program": "our DFT code", "energy_above_hull_meV_per_atom": 66, "magnetic_order": "ferrimagnetic", "kind_of_order_is_decided_in_this_method": false}, "notes_on_the_results": {"notes": ["Within 1.5 eV of the Fermi level the density of states, per eV and atom and averaged over about 0.1 eV, is highest (0.43) at the upper end of that range. Unaveraged, it is under 0.002, as in a gap or a very light band, from about +0.47 to +1.37 eV.", "The remaining notes are on the crystal's structure and ground state.", "The electrons with a U may settle in several states, and this is the lowest that a search found in this cell.", "The ground state's Fermi level lies about 0.5 eV below a gap of about 0.9 eV, with 1 hole between them for every 11 atoms.", "The crystal comes out as a metal with its U, which suits insulators: a U favours moments, and an order of charges or orbitals that would open a gap can be missed."]}, "run_times": {"this_property": ["Our DFT code, r²SCAN+U single point with density of states (11 atoms, 8×8×8 k-mesh, 15×15×15 k-mesh for the density of states, spin-polarised): 56 s on 16 vCPUs (AMD EPYC)."]}}